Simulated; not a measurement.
{"formula": "SrCoGe3", "space_group": "Cmmm", "property": "Bader charges", "method": {"name": "r²SCAN, with Bader's analysis of the density", "program": "our DFT code", "known_error": "In our tests on over 100 crystals, our DFT code's and VASP's mean charges of an element differed by 0.01 e in the median, and by about 0.3 e at most, in perchlorates, where our DFT code's match a calculation with all the electrons."}, "notes": ["Sites are numbered by element in the order of the structure's list, and are given only where an element's atoms differ by 0.05 e or more.", "A Bader charge is not an oxidation state: in a salt it's usually smaller, and in an alloy it also counts how the atoms share the space.", "Our own script averages the atoms' charges, and gives any maximum of the density on a bond between two like atoms of a non-metal or metalloid to those atoms.", "Electrons between the atoms, as in an electride, count as an atom's unless the density has a maximum there.", "The remaining notes are on the crystal's structure and ground state.", "r²SCAN puts the magnetic metals Cr, Fe and Co too low in energy beside many of their compounds, so one that has been made can seem unstable, most of all where that element is among its competing phases.", "r²SCAN can give a metal moments that are too large, or that the real one lacks, and can choose the wrong order."], "caution": "The crystal's structure or ground state is in some doubt; see the notes after the results.", "structure": {"cell": {"a": 4.188, "b": 21.793, "c": 4.338}, "sites": [["Sr", "4i", 0, 0.169, 0], ["Co", "4j", 0, 0.395, 0.5], ["Ge", "4i", 0, 0.4433, 0], ["Ge", "4j", 0, 0.0572, 0.5], ["Ge", "4j", 0, 0.2863, 0.5]], "relaxed_in": "r²SCAN", "starting_structure": "a calculated one from the Alexandria database"}, "values": {"mean_charges_e": {"Sr": 1.34, "Co": -0.32, "Ge": -0.34}, "charges_of_unlike_sites_e": {"Ge1": -0.15, "Ge2": -0.11, "Ge3": -0.76}, "mean_basin_volumes_Å3": {"Sr": 17.7, "Co": 15.1, "Ge": 22.1}}, "ground_state": {"method": "r²SCAN", "program": "our DFT code", "energy_above_hull_meV_per_atom": 89, "magnetic_order": "antiferromagnetic"}, "notes_on_the_results": {"notes": ["The remaining notes are on the crystal's structure and ground state.", "Another structure of this formula, one built by analogy with a form of SrIrGe₃, in space group I4mm, lies 52 meV per atom below the crystal."]}, "run_times": {"this_property": ["Our DFT code, r²SCAN single point with Bader charges (20 atoms, 240 k-points, spin-polarised): 4.0 min on 16 vCPUs (Intel Xeon)."]}}